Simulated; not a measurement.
{"material": "amorphous Ba₄₅Te₅₅ oxide", "nominal_atomic_percent": {"Ba": 17.65, "O": 60.78, "Te": 21.57}, "how_its_cells_were_made": "The learned potential PET-MAD-S 1.6 cooled 6 melts of about 102 atoms (starting temperature 3600 to 3900 K) at 78 to 86 K/ps, with its pressure corrected to DFT's, to 45% of their starting temperature, and then to 300 K in a few ps. VASP, in r²SCAN+rVV10 without spin, then relaxed each glass's atoms and volume at 0 K. Springs kept the hot anions from pairing. So fast a quench leaves more disorder than a real glass has, and the composition may really crystallise or unmix.", "cell": "Number 4 of 6. One cell's values scatter about the glass's.", "atoms_in_the_cell": {"Ba": 18, "O": 62, "Te": 22}, "structure": {"method": "A learned potential's quench, last relaxed in r²SCAN+rVV10 by our DFT code.", "cubic_cell_side_angstrom": 12.659, "positions_angstrom": {"Ba": [[10.04, 10.78, 0.56], [12.55, 10.48, 9.67], [3.55, 7.03, 0.24], [6.34, 10.51, 12.47], [9.48, 2.45, 0.71], [4.07, 10.12, 9.47], [12.03, 2.37, 9.93], [12.16, 6.56, 2.26], [3.41, 1.24, 12.42], [7.31, 3.12, 6.42], [3.69, 4.55, 3.19], [7.62, 8.26, 3.9], [11.53, 9.4, 5.58], [12.49, 4.85, 6.38], [3.52, 4.71, 9.52], [12.12, 6.73, 10.32], [6.55, 1.55, 3.18], [1.28, 11.97, 3.32]], "O": [[5.95, 9.86, 2.37], [7.49, 12.06, 9.25], [9.76, 11.09, 10.36], [5.04, 12.39, 10.74], [4.86, 2.7, 4.92], [3.06, 4.3, 12.34], [2.57, 7.09, 2.75], [9.04, 10.5, 4.33], [8.16, 12.41, 12.12], [0.97, 6.15, 12.63], [1.88, 10.49, 7.91], [10.97, 0.66, 12.14], [9.54, 7.59, 2.32], [10.85, 4.95, 8.8], [5.34, 5.51, 1.37], [3.92, 9.55, 12.29], [11.86, 2.39, 1.66], [2.55, 1.02, 5.09], [12.6, 8.14, 7.71], [5.22, 6.22, 10.99], [12.07, 0.12, 8.66], [5.47, 11.79, 4.39], [2.61, 11.64, 1.05], [2.32, 3.87, 5.41], [9.88, 3.55, 10.98], [2.61, 10.86, 5.28], [8.68, 12.62, 2.38], [1.05, 4.46, 2.48], [5.55, 4.93, 7.45], [1.82, 8.2, 9.75], [0.96, 4.35, 10.53], [4.79, 7.48, 8.58], [9.32, 2.61, 8.32], [0.29, 12.07, 6.08], [1.85, 1.81, 2.24], [10.82, 7.44, 12.57], [2.2, 11.16, 10.93], [7.14, 1.74, 10.53], [12.58, 11.16, 12.4], [0.59, 6.99, 4.86], [0.96, 1.27, 11.69], [4.42, 2.36, 10.14], [8.32, 8.87, 0.23], [7.33, 3.55, 1.47], [11.26, 11.65, 3.09], [9.96, 4.78, 1.81], [6.99, 7.39, 6.64], [5.26, 9.12, 4.97], [4.83, 2.69, 1.44], [10.36, 10.57, 7.64], [12.58, 2.22, 7.02], [10.34, 8.57, 9.62], [9.59, 7.7, 5.71], [5.82, 5.74, 4.72], [0.83, 9.26, 3.39], [1.62, 5.93, 8.08], [4.79, 11.78, 7.21], [7.01, 0.59, 5.94], [11.02, 4.8, 4.28], [8.85, 5.13, 6.56], [6.27, 8.89, 10.47], [8.7, 3.03, 3.98]], "Te": [[11.66, 0.62, 6.94], [9.23, 4.16, 9.34], [5.64, 1.05, 9.55], [5.84, 3.97, 0.46], [8.68, 0.3, 10.41], [3.35, 2.43, 6.0], [2.15, 10.24, 12.54], [0.44, 2.77, 3.0], [6.32, 11.56, 6.19], [9.22, 9.9, 8.96], [8.82, 6.86, 7.15], [9.29, 4.79, 3.57], [2.27, 11.91, 6.75], [12.61, 0.36, 0.31], [9.09, 7.18, 0.54], [6.22, 7.18, 9.76], [1.19, 4.3, 12.41], [2.0, 8.07, 4.24], [4.63, 10.2, 3.62], [1.78, 7.8, 7.91], [9.67, 12.21, 3.91], [5.26, 6.42, 6.34]]}}, "density": {"method": "The volume that VASP's r²SCAN+rVV10 gave after the learned potential's quench.", "known_error": "It was 4% from the measured density (root mean square) in 45 oxide glasses and dense films.", "g_per_cm3": 5.13}, "thermal_conductivity": {"method": "Calculated by the harmonic theory of Allen and Feldman, in r²SCAN+rVV10 without spin, by our plane-wave PAW DFT code. That relaxed the cell's atoms again at its volume, to 0.003 eV/Å, and found its force constants by perturbation theory, at 500 eV and Γ. They were interpolated to 4×4×4 wavevectors, with the long-ranged forces of the Born charges. A mode's diffusivity sums its couplings to the others by the heat flux, and we gave that sum's delta function a Gaussian's standard deviation of 0.64 meV, which is four spacings of the lower half of the modes. The modes have Bose–Einstein statistics, and the structure is frozen at every temperature. Anharmonicity, the long free paths of sound waves, any electrons' heat and a film's interfaces are left out.", "known_error": "It usually reads low, and it failed its check on films. For about 55 bulk oxide glasses at room temperature, it gave a median 0.8 of the measured value, and 0.65 to 1.1 for eight in ten. About a quarter of those were measured as diffusivities, which we multiplied by our own heat capacities. For 19 oxide and nitride films the median was 0.8 too, but that range was 0.5 to 1.6, and it predicted the changes between one laboratory's films no better than assuming none. In–Zn and In–Ga–Zn oxides read 0.45 to 0.75, and no oxide of Hf or Zr could be checked. Other temperatures are nearly unchecked, and the cold values can be much lower still, as Si₃N₄'s was at 100 K.", "at_300_k_w_per_m_k": 0.348, "along_x_y_and_z_at_300_k_w_per_m_k": [0.356, 0.361, 0.327], "by_temperature_w_per_m_k": {"100 K": 0.262, "150 K": 0.298, "200 K": 0.321, "250 K": 0.337, "300 K": 0.348, "400 K": 0.363, "500 K": 0.371, "600 K": 0.376}}, "dielectric_response": {"method": "Perturbation theory in r²SCAN+rVV10 by our DFT code, on a shifted 2×2×2 mesh, with the ions' part from the harmonic modes at Γ. One soft mode can dominate that part in a cell.", "known_error": "These weren't themselves checked against measurements. In 356 oxide cells both constants were a median 2% above those of a method in VASP, whose static constant erred by about 25% against measured oxides. That one was 1.6 to 1.8 times too high for five of nine films with much La or Zr, and only 0.4 to 0.6 of the four highest measured constants, those of Nb₂O₅, SrTa₂O₆, LaLuO₃ and a bismuth borate.", "electronic_dielectric_constant": 3.43, "static_dielectric_constant": 12.4, "mean_born_charges_e": {"Ba": 2.77, "O": -1.85, "Te": 2.93}}, "run_times": ["r²SCAN+rVV10 relaxation, perturbation theory with a field and Allen–Feldman sums in our DFT code (102 atoms): 2,136 s on 16 vCPUs (AMD EPYC)."]}